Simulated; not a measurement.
{"film": "TiAl", "face": "γ-TiAl(110)", "precursor": "Ti(CH3CH(CH3)O)4", "co_reactants": ["Al(CH3CH(CH2)CH3)3"], "abbreviations": {"CH3CH(CH2)CH3": "isobutyl, C4H9"}, "about": "A calculated cycle of thermal atomic layer deposition (ALD), in growth on one face of the film itself, so it says nothing of nucleation on another material. Its values are calculated, and use a measurement only where they say so. The precursor and the process may never have been tried, and volatility wasn't calculated. * marks an adsorbed species, (g) a gas and (s) a solid. Formulas show which atoms are joined, and no multiple bonds.", "caveat": "In rev-vdW-DF2's tests of this slab with Cl, CO and an adatom, a finer k-mesh than the energies' moved an energy of adsorption by up to 0.02 eV (1.3%), a wider cell (where the site was the same) by 0.02 eV (1.4%), and more held layers by 0.09 eV (6.0%), where the percentages are of those energies' mean size. The film is taken to be this form of the crystal, though it may grow in another, or be amorphous. The clean slab has no moment in rev-vdW-DF2, but r²SCAN+rVV10 has a magnetic state that is 5 meV an atom lower, which isn't used.", "series": ["Thermal ALD on γ-TiAl(110) with Al(CH3CH(CH2)CH3)3, in which the metal's precursor changes", "Thermal ALD on γ-TiAl(110) from Ti(CH3CH(CH3)O)4, in which the co-reactant changes", "Thermal ALD from Ti(CH3CH(CH3)O)4 and Al(CH3CH(CH2)CH3)3, in which the film or its face changes"], "conditions": "Ti(CH3CH(CH3)O)4 at 10 Pa for 2 s, then Al(CH3CH(CH2)CH3)3 at 100 Pa for 10 s, each followed by 5 s in vacuum.", "method": {"slab": "The slab was cut from the crystal at rev-vdW-DF2's lattice (a = 2.808, c = 4.064 Å), and is 8.4 Å thick, with its lowest 57% of atoms held and Al outermost. Its indices are those of the usual four-atom cell, whose a is √2 times that one. In rev-vdW-DF2 it had the lowest surface energy, by only 1 to 3%, of 8 endings of 5 low-index faces that aren't polar, each in its smallest cell, at chemical potentials midway between those of the film's equilibria with its two neighbouring solids.", "dft": "Plane-wave PAW DFT in our DFT code. Each adsorbed fragment and each step was calculated alone on a slab about 11 to 14 Å wide. Learned potentials proposed poses and paths, and rev-vdW-DF2 gave the structures and the adsorbates' harmonic vibrations. r²SCAN+rVV10, optB88-vdW and RPBE are single points on those. optB88-vdW is close kin to rev-vdW-DF2, so their agreement shows little. RPBE has no dispersion, and can leave a molecule unbound on those structures, which acts as a false barrier to its landing, so its kinetics means little for bulky precursors. r²SCAN+rVV10 would make this slab a magnet, so for states with a moment it ran without spin, and rev-vdW-DF2's change with spin was added. ", "network": "The steps were listed by rule: the loss of each ligand, the scissions of small fragments, chosen transfers of H and of ligands, and the ways to volatile products. A step outside that list may be faster. A metal complex or silane that any of our cycles doses is taken only in the pose in which it lands, even where a step makes it on the face. Some have a form that is lower by 0.2 to about 2 eV, so such a step can be far too slow. A larger ligand breaks down only by the one or two routes that a rough search with the learned potential PET-MAD found easiest, and takes H in one order. That choice matters: for one Ru precursor, adding other cycles' carbon fragments cut the growth 7 to 600 times, and the precursor's own deposition thousands of times. The co-reactant by itself runs on all this cycle's steps, which depend on the precursor's ligands, so its own deposit, and whether growth counts as self-limited, can differ greatly between cycles on one face.", "rates": "Harmonic transition-state theory, on the adsorbates' own modes less a saddle's lowest, with those under 50 cm⁻¹ raised to that, and ideal gases with their full entropy. There's no tunnelling, and equivalent paths count once. Diffusion and a molecule's landing in its adsorbed state are assumed to have no barrier. An atom joins or leaves a solid, with no barrier, as a bare adatom. On a flat face a lone one usually lies well above the solid, so the last ligand may leave more easily at a real step or island. A metal atom can also do so with one of the face's O, as at a kink, and in a further run with one halogen. Either can give etching, which may or may not be real. Where DFT's layers of a compound film's own elements, or of Al or Zn, gather into islands, atoms also pass straight between those and the solids, which can speed etching as well as growth, though a step's values are a lone adatom's. Other atoms first have to leave theirs.", "simulation": "Our own mean-field rate equations, with 15 sites a nm² and nothing fitted to measurements, ran from the clean face for up to 100 cycles. Residues can go on building up for thousands, so even a growth that isn't marked as still changing may later fall, or stop. By-products never return, one with a metal, Si or B but no C or H leaves no faster than its vapour pressure in that functional allows (where it isn't also a reactant, and the calculated solids and 100 Pa of O2 can make it up; RPBE's is often many powers of ten above the others', and can give false etching), and the face keeps its structure. In a cycle, residues stay on top and block the face, and a solid that their chemical potentials favour is only noted. The precursor was also run by itself, on the steps that all its cycles on this face share, and once more with its metal's carbides, nitrides, oxides and phosphides free to grow and one atomic layer of the film within reach. Any carbon of its own can also become graphite, with no barrier, in a third such run, and in no other. In those three its own O, and its N except on a nitride, are crowded as its other fragments are. No other solid has a surface of its own, so the model can miss the growth of an oxide that ends a real window. The cycles ended sooner only where they repeated exactly, or were very slow to integrate. Any others are marked as still changing if their deposit varied by over 5% plus 0.005 atoms a nm² in the last 30, unless they swing. A swing's mean can depend on the time steps. The metal and each calculated compound of the film's two elements can grow, with no barrier to nucleation or to mixing, though a bare metal atom reaches a compound only through its pure solid, and one atomic layer of the earlier film can react in each cycle, or in the whole of a reactant's run by itself. Many windows rest on that depth. Bare foreign adatoms that are under 1e-20 a site name no solid, unless the face also holds islands of them, or bare carbon chains.", "crowding": "A fragment's binding weakens as in DFT's layers of it, or of one with the same two or more atoms other than H, and steeply beyond the densest, which a small cell can make too sharp for a large ligand. Any other, and NH3, is raised by the layer's spreading pressure times its van der Waals footprint, and if it's volatile by at most its binding. Any attraction in DFT's layers is left out, unless single atoms gather into islands. A gas with a calculated vapour pressure counts as volatile above 1e-4 Pa, a sharp switch that can itself start or stop the growth. Only this cycle's own layers lend their curves, so another cycle on this face may crowd the same fragment differently. A molecule that may lie on top of the layer takes almost no room, so one that evaporates slowly can pile up past a layer. A metal complex's saddle is raised as its reactants are, and any other by the mean of its two sides. There are no hydrogen bonds between unlike species, so NH3 and H2O are hindered too much. In 5678 of our rev-vdW-DF2 calculations of a fragment or a saddle in a layer of another, made after this rule was chosen, the mean rise was 0.52 eV, and 0.80 eV by this rule, whose mean error was 0.50 eV (77% of the rises' mean size). 40% of those layers were of O, CO, Cl or F, and 75% on pure metals. A full layer can jam, since a step's products need their whole size in it, which can give a false lack of growth. Growth can be very sensitive to those sizes: making one residue 7% smaller cut one cycle's a hundredfold, and giving fragments that differ only in H their own sizes, in place of one, moved some onsets by over 200 K, in several functionals alike. The model also assumes that H crowds only H, that bare metal atoms crowd only each other, that a co-reactant's own O, N, halogen, Si, B, Al or Zn species crowd only each other (but for O beside a halide or oxide precursor), and that all the rest crowd each other. In DFT's layers those groups do crowd each other. The assumption stands in for a real layer's defects and for reactions on top of it, so the groups' amounts can add up to more than a real face holds. One further run has a single group. Where a layer was calculated in two cells, and its lone fragment binds more strongly in the wider one than in the narrower, that gain is left out, as is any smaller repulsion."}, "checks_against_measurements": ["This model missed our pass mark against published processes (70% of each outcome right, and temperatures within 50 K, better than guessing their median and 75% in order). So did an earlier version, whose cases guided its changes. It ran at its own doses, on flat faces, and is fitted to no case, but wasn't built blind to any. Growth counted, self-limited or not, at any temperature that the paper tried, unless one foreign solid stayed favoured. The figures are rev-vdW-DF2's. Its new cases are too few for a pass. Of 6 processes that grew the metal, it grew it in 3, but all of those are just old cases with one more dose. In 6 that grew an oxide or a nitride, it grew no metal, but nothing else either. For 7 precursors, its temperatures of decomposition were a mean 219 K from the published ones (42% of the absolute temperature; +162 K with its sign), or 120 K (23%; +40 K) if their carbon can become graphite, against 85 K for guessing their median. Many of the published ones are only upper bounds, and one is disputed. On the old cases, which are no test of the changes, it grew the metal in 19 of the 24 that did (RPBE in 4, and rev-vdW-DF2 in 2 if every adsorbate crowds every other), and wrongly in 3 of the 11 that didn't. It was off by 78 K (16%; +58 K) in 18 lowest reported temperatures of growth, against 47 K for guessing, and by 267 K (50%; +255 K) in 8 of decomposition, or 126 K (24%; +37 K) with graphite, against 86 K. Temperatures outside 50 to 650 °C count as those ends, and without graphite 9 of the 15 precursors didn't decompose below 650 °C. Most of the processes that grew the metal burn the ligands of Ru, Rh or Ir, and none confirms the model's growth from a chloride, or of a silicide or an aluminide.", "Against the tabulated enthalpies of 26 whole reactions of 12 precursors (halides, carbonyls and RuO₄), for each molecule of precursor, the mean absolute error was 1.57 eV (47% of the mean size) in rev-vdW-DF2, 1.59 (47%) in r²SCAN+rVV10, 1.94 (57%) in optB88-vdW and 1.76 (52%) in RPBE. Every one was too far uphill in every method, so the methods' spread doesn't show this error. VASP repeated three of them in all but RPBE, and was a further 0.05 to 0.36 eV uphill (2% to 13% of the error). In rev-vdW-DF2, 93 differences between them of over 0.3 eV (5.1 on average) were 15% off, and 95% had the right sign. So rev-vdW-DF2 missed our pass mark (0.5 eV and 15%). For 3 that burn two precursors' ligands, the mean absolute error was 5.53 eV (8.9% of the mean size) in rev-vdW-DF2, 4.46 (7.1%) in r²SCAN+rVV10, 5.67 (9.1%) in optB88-vdW and 4.88 (7.8%) in RPBE. So rev-vdW-DF2 missed our pass mark (the same).", "Against 15 barriers of small molecules on Ru, Rh, Ir and NiAl, derived from measurements (three are those of functionals that match molecular beams, one of them RPBE), the mean absolute error was 0.41 eV (46% of the mean size) in rev-vdW-DF2, 0.50 (55%) in r²SCAN+rVV10, 0.35 (39%) in optB88-vdW and 0.16 (18%) in RPBE. On average rev-vdW-DF2 put the 7 from the gas 0.56 eV (77%) too low, the 5 splittings on the surface 0.29 eV (31%) too low and the 3 recombinations 0.28 eV (22%) too high. In rev-vdW-DF2, 29 differences between them of over 0.2 eV (0.87 on average) were 58% off, and 86% had the right sign. So rev-vdW-DF2 missed our pass mark (0.2 eV and 25%, with differences under 50% off and 85% right in sign). RPBE met it. Trends between faces are barely tested. No measured case had a halogen, a precursor or a large ligand, or was on Mo or a silicide.", "Against 9 binding energies of H, O and small molecules on Ru, Rh and Ir, derived from measurements, the mean absolute error was 0.33 eV (29% of the mean size) in rev-vdW-DF2, 0.49 (43%) in r²SCAN+rVV10, 0.33 (29%) in optB88-vdW and 0.29 (25%) in RPBE. In rev-vdW-DF2, all of them were too strong. RPBE's error is mostly that of NH₃ and two alkanes, which it binds too weakly or not at all. In rev-vdW-DF2, 7 differences between them of over 0.2 eV (0.61 on average) were 25% off, and 100% had the right sign. So rev-vdW-DF2 missed our pass mark (0.2 eV and 25%, with differences under 50% off and 85% right in sign). Trends between faces are barely tested. No measured case had a halogen, a precursor or a large ligand, or was on Mo or a compound."], "this_network": {"fragments": 67, "steps": {"with a saddle": 98, "with no saddle on their lowest proposed path": 1, "dropped, since a fragment of theirs falls apart by itself": 1}, "layers": 14}, "how_steps_are_given": "Each functional's list is the reaction energy and the barrier (electronic, in eV), and log10 of the rate constant per second at 200, 300 and 400 °C. All are for the bare face, and count from reactants that lie apart, so crowding changes them. A rate is the constant times each reactant's coverage, and a landing's is for one site at its dose's pressure. The bonds and the prefactor are rev-vdW-DF2's, and the prefactor goes with the electronic barrier at 300 °C. The lists of fastest steps rank only scissions, chosen transfers and desorption, and not additions or most other reverse steps, which may be faster.", "cycle": {"simulation": "rev-vdW-DF2's at 400 °C", "outcome": "no growth of TiAl, with solid TiC favoured", "route": "A closed route for one unit of film, which doesn't run at any useful rate. It's pieced together from the commonest steps in any of that simulation's cycles, with a preference for taking up a co-reactant and for ordinary by-products.", "net": {"reaction": "Ti(CH3CH(CH3)O)4(g) + Al(CH3CH(CH2)CH3)3(g) → TiAl(s) + 3 CH3C(CH2)CH3(g) + 8/3 CH3CHCH2(g) + 4 CO(g) + 15/2 H2(g)", "electronic energy, and free energy at 200, 300 and 400 °C with each gas at 1 bar, in eV": {"rev-vdW-DF2": [15.57, 3.0, 0.83, -1.34], "r²SCAN+rVV10": [17.07, 4.5, 2.34, 0.17], "optB88-vdW": [15.59, 3.02, 0.85, -1.32], "RPBE": [12.79, 0.22, -1.95, -4.12]}, "agreement": "The functionals disagree on the sign at 300 °C, where they differ by up to 4.29 eV, or 287% of its mean size.", "by_other_methods": {"about": "Enthalpy at 298 K, partly from measurement. The gases and the solid's free atoms are in each method, in Gaussians, with rev-vdW-DF2's vibrations. The atoms condense by their elements' measured enthalpies of sublimation (CRC Handbook, 2000), and a compound forms from its elements in rev-vdW-DF2. It has no spin–orbit coupling, whose lowering of a heavy atom would put deposition further downhill. No rate or simulation uses it. Against the tabulated enthalpies of 12 reductions of gaseous halides and oxides by H₂, the mean absolute error was 0.46 eV (20% of the mean size) in ωB97M-V, 0.55 (23%) in ωB97M(2) and 0.35 (15%) in CCSD(T). So ωB97M-V missed our pass mark (0.5 eV and 15%). On the 26 reactions by which the slabs' methods were checked, the mean absolute error was 0.72 eV (21% of the mean size) in ωB97M-V, 0.85 (25%) in ωB97M(2) and 0.32 (9.4%) in CCSD(T). On the 3 that burn ligands, the mean absolute error was 1.68 eV (2.7% of the mean size) in ωB97M-V, 1.68 (2.7%) in ωB97M(2) and 0.32 (2.1%) in CCSD(T) (on the 1 that gave a value). No scored case had Rh or Ir.", "enthalpy_at_25_°C_eV": {"ωB97M-V": 12.59, "ωB97M(2)": 12.85}}}, "doses": [{"dose": "Ti(CH3CH(CH3)O)4", "sum": "Ti(CH3CH(CH3)O)4(g) + Al* → TiAl(s) + 8/3 CH3CHCH2(g) + 6 H2(g) + 4 C* + 4 O*", "steps": [{"step": "Ti(CH3CH(CH3)O)4(g) → Ti(CH3CH(CH3)O)4*", "rev-vdW-DF2": [-3.28, 0.0, 3.7, 3.6, 3.6], "r²SCAN+rVV10": [-3.61, 0.0, 3.7, 3.6, 3.6], "optB88-vdW": [-3.56, 0.0, 3.7, 3.6, 3.6], "RPBE": [-0.54, 0.0, -1.7, -2.5, -3.0]}, {"step": "Ti(CH3CH(CH3)O)4* → Ti(CH3CH(CH3)O)3* + CH3CH(CH3)O*", "rev-vdW-DF2": [0.2, 0.83, 5.1, 6.6, 7.7], "r²SCAN+rVV10": [0.29, 0.96, 3.6, 5.4, 6.7], "optB88-vdW": [0.29, 0.85, 4.8, 6.4, 7.5], "RPBE": [-0.41, 0.67, 6.7, 8.0, 8.8], "bonds_at_the_saddle": "Ti–O 3.05 Å", "log10_prefactor": 13.9}, {"step": "Ti(CH3CH(CH3)O)3* → Ti(CH3CH(CH3)O)2* + CH3CH(CH3)O*", "rev-vdW-DF2": [0.49, 0.93, 2.3, 4.0, 5.2], "r²SCAN+rVV10": [0.53, 1.05, 1.0, 3.0, 4.3], "optB88-vdW": [0.5, 0.9, 2.7, 4.3, 5.5], "RPBE": [0.47, 0.94, 2.3, 4.0, 5.2], "bonds_at_the_saddle": "Ti–O 3.06 Å", "log10_prefactor": 12.2}, {"step": "Ti(CH3CH(CH3)O)2* → Ti(CH3CH(CH3)O)* + CH3CH(CH3)O*", "rev-vdW-DF2": [0.79, 1.28, -0.3, 2.1, 3.7], "r²SCAN+rVV10": [0.9, 1.44, -2.1, 0.6, 2.5], "optB88-vdW": [0.8, 1.29, -0.5, 1.9, 3.6], "RPBE": [0.8, 1.17, 0.8, 3.0, 4.5], "bonds_at_the_saddle": "Ti–O 2.85 Å", "log10_prefactor": 13.3}, {"step": "Ti(CH3CH(CH3)O)* → Ti* + CH3CH(CH3)O*", "rev-vdW-DF2": [0.64, 1.06, 1.7, 3.6, 5.0], "r²SCAN+rVV10": [0.74, 1.18, 0.3, 2.5, 4.0], "optB88-vdW": [0.63, 1.05, 1.7, 3.7, 5.0], "RPBE": [0.74, 1.11, 1.1, 3.1, 4.6], "bonds_at_the_saddle": "Ti–O 2.78 Å", "log10_prefactor": 12.9}, {"step": "CH3CH(CH3)O* → CH3CHCH3* + O*", "times": "4", "rev-vdW-DF2": [-0.85, 0.93, 4.7, 6.3, 7.4], "r²SCAN+rVV10": [-0.81, 1.02, 3.7, 5.5, 6.7], "optB88-vdW": [-0.95, 0.88, 5.3, 6.8, 7.8], "RPBE": [-0.71, 1.09, 3.0, 4.9, 6.2], "bonds_at_the_saddle": "C–O 2.13 Å", "log10_prefactor": 14.5}, {"step": "CH3CHCH3* → CH3CHCH2* + H*", "times": "8/3", "rev-vdW-DF2": [0.02, 0.96, 3.9, 5.5, 6.5], "r²SCAN+rVV10": [-0.02, 0.97, 3.8, 5.4, 6.5], "optB88-vdW": [0.05, 1.01, 3.3, 5.0, 6.1], "RPBE": [0.1, 1.13, 2.1, 4.0, 5.3], "bonds_at_the_saddle": "C–H 1.47 Å", "log10_prefactor": 13.9}, {"step": "CH3CHCH3* → CH3CCH3* + H*", "times": "4/3", "rev-vdW-DF2": [0.12, 1.13, 2.8, 4.6, 5.9], "r²SCAN+rVV10": [0.14, 1.18, 2.4, 4.2, 5.6], "optB88-vdW": [0.13, 1.18, 2.3, 4.2, 5.5], "RPBE": [0.41, 1.44, -0.5, 1.9, 3.6], "bonds_at_the_saddle": "C–H 1.74 Å", "log10_prefactor": 14.6}, {"step": "CH3CHCH2* → CH3CHCH2(g)", "times": "8/3", "rev-vdW-DF2": [0.41, 0.41, 12.0, 12.6, 12.9], "r²SCAN+rVV10": [0.45, 0.45, 11.6, 12.2, 12.6], "optB88-vdW": [0.45, 0.45, 11.6, 12.2, 12.6], "RPBE": [-0.08, 0.0, 13.0, 13.1, 13.1], "log10_prefactor": 16.2}, {"step": "CH3CCH3* → CH3CCH2* + H*", "times": "4/3", "rev-vdW-DF2": [-0.57, 0.89, 5.5, 6.9, 7.8], "r²SCAN+rVV10": [-0.66, 0.88, 5.6, 7.0, 7.9], "optB88-vdW": [-0.44, 1.05, 3.8, 5.4, 6.6], "RPBE": [-0.11, 1.29, 1.2, 3.3, 4.8], "bonds_at_the_saddle": "C–H 1.55 Å", "log10_prefactor": 14.7}, {"step": "CH3CCH2* → CH3CCH* + H*", "times": "4/3", "rev-vdW-DF2": [-0.74, 0.29, 11.4, 11.7, 12.0], "r²SCAN+rVV10": [-0.82, 0.31, 11.1, 11.5, 11.8], "optB88-vdW": [-0.75, 0.31, 11.2, 11.6, 11.9], "RPBE": [-0.68, 0.34, 10.9, 11.3, 11.6], "bonds_at_the_saddle": "C–H 1.60 Å", "log10_prefactor": 14.3}, {"step": "CH3CCH* → CH3CC* + H*", "times": "4/3", "rev-vdW-DF2": [-0.33, 0.5, 9.1, 9.8, 10.3], "r²SCAN+rVV10": [-0.36, 0.56, 8.5, 9.4, 10.0], "optB88-vdW": [-0.33, 0.54, 8.8, 9.5, 10.1], "RPBE": [-0.24, 0.55, 8.6, 9.4, 10.0], "bonds_at_the_saddle": "C–H 1.58 Å", "log10_prefactor": 14.3}, {"step": "CH3CC* → CH3C* + C*", "times": "4/3", "rev-vdW-DF2": [0.1, 1.2, 0.8, 2.9, 4.5], "r²SCAN+rVV10": [0.01, 1.28, -0.1, 2.2, 3.8], "optB88-vdW": [0.05, 1.16, 1.1, 3.2, 4.7], "RPBE": [0.2, 1.3, -0.3, 2.1, 3.7], "bonds_at_the_saddle": "C–C 2.10 Å", "log10_prefactor": 13.5}, {"step": "CH3C* → CH2C* + H*", "times": "4/3", "rev-vdW-DF2": [0.0, 0.86, 4.3, 5.6, 6.6], "r²SCAN+rVV10": [0.02, 0.91, 3.7, 5.2, 6.2], "optB88-vdW": [0.0, 0.93, 3.6, 5.0, 6.1], "RPBE": [0.12, 1.01, 2.7, 4.3, 5.5], "bonds_at_the_saddle": "C–H 1.51 Å", "log10_prefactor": 13.2}, {"step": "CH2C* → CHC* + H*", "times": "4/3", "rev-vdW-DF2": [-0.52, 0.55, 7.4, 8.3, 8.9], "r²SCAN+rVV10": [-0.59, 0.53, 7.7, 8.5, 9.0], "optB88-vdW": [-0.48, 0.64, 6.5, 7.5, 8.2], "RPBE": [-0.3, 0.71, 5.7, 6.9, 7.7], "bonds_at_the_saddle": "C–H 1.27 Å", "log10_prefactor": 13.1}, {"step": "CHC* → CH* + C*", "times": "4/3", "rev-vdW-DF2": [-0.14, 0.9, 4.2, 5.8, 6.9], "r²SCAN+rVV10": [-0.23, 0.98, 3.3, 5.0, 6.3], "optB88-vdW": [-0.2, 0.86, 4.6, 6.1, 7.2], "RPBE": [-0.04, 0.95, 3.6, 5.3, 6.5], "bonds_at_the_saddle": "C–C 2.08 Å", "log10_prefactor": 13.7}, {"step": "CH* → C* + H*", "times": "4/3", "rev-vdW-DF2": [-0.02, 1.17, 1.8, 3.8, 5.1], "r²SCAN+rVV10": [-0.05, 1.23, 1.2, 3.2, 4.7], "optB88-vdW": [-0.04, 1.19, 1.6, 3.6, 5.0], "RPBE": [0.1, 1.26, 0.8, 3.0, 4.5], "bonds_at_the_saddle": "C–H 1.67 Å", "log10_prefactor": 14.0}, {"step": "2 H* → H2*", "times": "6", "rev-vdW-DF2": [1.09, 1.64, -3.6, -0.4, 1.8], "r²SCAN+rVV10": [1.23, 1.78, -5.1, -1.7, 0.7], "optB88-vdW": [1.04, 1.61, -3.3, -0.1, 2.0], "RPBE": [0.81, 1.47, -1.8, 1.0, 3.1], "bonds_at_the_saddle": "H–H 0.78 Å", "log10_prefactor": 14.0}, {"step": "H2* → H2(g)", "times": "6", "rev-vdW-DF2": [0.05, 0.05, 11.7, 11.6, 11.5], "r²SCAN+rVV10": [0.04, 0.04, 11.8, 11.7, 11.6], "optB88-vdW": [0.06, 0.06, 11.6, 11.5, 11.5], "RPBE": [0.0, 0.0, 12.2, 12.0, 11.9], "log10_prefactor": 12.0}, {"step": "Ti* → Ti(s)", "reaction_energy_eV": {"rev-vdW-DF2": -0.58, "r²SCAN+rVV10": -0.61, "optB88-vdW": -0.57, "RPBE": -0.46}}, {"step": "Ti(s) + Al* → TiAl(s)", "reaction_energy_eV": {"rev-vdW-DF2": -1.06, "r²SCAN+rVV10": -1.22, "optB88-vdW": -1.03, "RPBE": -1.1}}]}, {"dose": "Al(CH3CH(CH2)CH3)3", "sum": "Al(CH3CH(CH2)CH3)3(g) + 4 C* + 4 O* → Al* + 3 CH3C(CH2)CH3(g) + 4 CO(g) + 3/2 H2(g)", "steps": [{"step": "Al(CH3CH(CH2)CH3)3(g) → Al(CH3CH(CH2)CH3)3*", "rev-vdW-DF2": [-1.12, 0.0, 4.8, 4.7, 4.7], "r²SCAN+rVV10": [-1.29, 0.0, 4.8, 4.7, 4.7], "optB88-vdW": [-1.18, 0.0, 4.8, 4.7, 4.7], "RPBE": [0.53, 0.53, -8.2, -7.0, -6.1]}, {"step": "Al(CH3CH(CH2)CH3)3* → Al(CH3CH(CH2)CH3)2* + CH3CH(CH2)CH3*", "rev-vdW-DF2": [-0.36, 0.03, 12.8, 12.9, 12.9], "r²SCAN+rVV10": [-0.27, 0.12, 11.9, 12.1, 12.2], "optB88-vdW": [-0.35, 0.02, 13.0, 13.0, 13.0], "RPBE": [-0.57, 0.07, 12.5, 12.6, 12.6], "bonds_at_the_saddle": "Al–C 2.56 Å", "log10_prefactor": 13.1}, {"step": "Al(CH3CH(CH2)CH3)2* → Al(CH3CH(CH2)CH3)* + CH3CH(CH2)CH3*", "note": "Its lowest proposed path had no saddle. Any further barrier is the height of a pose on that path over the lowest one.", "rev-vdW-DF2": [-0.1, 0.0, 12.6, 12.5, 12.5], "r²SCAN+rVV10": [-0.05, 0.02, 12.2, 12.3, 12.3], "optB88-vdW": [-0.12, 0.0, 12.6, 12.6, 12.6], "RPBE": [-0.38, 0.0, 13.0, 13.0, 12.9], "log10_prefactor": 12.5}, {"step": "Al(CH3CH(CH2)CH3)* → Al* + CH3CH(CH2)CH3*", "rev-vdW-DF2": [1.09, 1.23, -0.1, 2.2, 3.8], "r²SCAN+rVV10": [1.28, 1.4, -1.9, 0.7, 2.5], "optB88-vdW": [1.06, 1.24, -0.2, 2.1, 3.7], "RPBE": [1.12, 1.33, -1.2, 1.3, 3.0], "bonds_at_the_saddle": "Al–C 2.68 Å", "log10_prefactor": 13.0}, {"step": "CH3CH(CH2)CH3* → CH3C(CH2)CH3* + H*", "times": "3", "rev-vdW-DF2": [-0.16, 0.88, 4.7, 6.1, 7.1], "r²SCAN+rVV10": [-0.21, 0.9, 4.6, 6.0, 7.0], "optB88-vdW": [-0.12, 0.94, 4.1, 5.6, 6.7], "RPBE": [0.01, 1.19, 1.5, 3.4, 4.8], "bonds_at_the_saddle": "C–H 1.60 Å", "log10_prefactor": 13.9}, {"step": "CH3C(CH2)CH3* → CH3C(CH2)CH3(g)", "times": "3", "rev-vdW-DF2": [0.52, 0.52, 10.9, 11.6, 12.2], "r²SCAN+rVV10": [0.56, 0.56, 10.4, 11.3, 11.9], "optB88-vdW": [0.58, 0.58, 10.3, 11.2, 11.8], "RPBE": [-0.09, 0.0, 13.0, 13.1, 13.1], "log10_prefactor": 16.2}, {"step": "C* + O* → CO*", "times": "4", "rev-vdW-DF2": [1.97, 2.33, -11.5, -7.2, -4.2], "r²SCAN+rVV10": [2.12, 2.5, -13.4, -8.7, -5.5], "optB88-vdW": [2.11, 2.4, -12.2, -7.8, -4.7], "RPBE": [1.67, 2.18, -9.9, -5.9, -3.1], "bonds_at_the_saddle": "C–O 1.74 Å", "log10_prefactor": 13.3}, {"step": "CO* → CO(g)", "times": "4", "rev-vdW-DF2": [1.6, 1.6, -0.1, 2.8, 4.8], "r²SCAN+rVV10": [1.69, 1.69, -1.1, 2.0, 4.1], "optB88-vdW": [1.58, 1.58, 0.2, 3.0, 5.0], "RPBE": [0.9, 0.9, 7.4, 9.0, 10.1], "log10_prefactor": 16.9}, {"step": "2 H* → H2*", "times": "3/2", "values": "as above"}, {"step": "H2* → H2(g)", "times": "3/2", "values": "as above"}]}]}, "competing_reactions": {"fastest_steps_of_each_reactant_and_ligand": {"Ti(CH3CH(CH3)O)4*": [{"step": "Ti(CH3CH(CH3)O)4* → Ti(CH3CH(CH3)O)3* + CH3CH(CH3)O*", "values": "as above"}, {"step": "Ti(CH3CH(CH3)O)4* → Ti(CH3CH(CH3)O)3(CH3C(CH3)O)* + H*", "rev-vdW-DF2": [0.24, 1.63, -1.4, 1.3, 3.2], "r²SCAN+rVV10": [0.29, 1.73, -2.5, 0.3, 2.4], "optB88-vdW": [0.25, 1.7, -2.1, 0.7, 2.6], "RPBE": [0.48, 1.73, -2.5, 0.4, 2.4], "bonds_at_the_saddle": "C–H 1.92 Å", "log10_prefactor": 15.6}, {"step": "Ti(CH3CH(CH3)O)4* + H* → Ti(CH3CH(CH3)O)3* + CH3CH(CH3)OH*", "rev-vdW-DF2": [1.42, 2.12, -7.1, -3.2, -0.5], "r²SCAN+rVV10": [1.54, 2.29, -8.9, -4.7, -1.7], "optB88-vdW": [1.58, 2.23, -8.3, -4.2, -1.3], "RPBE": [0.47, 1.72, -2.8, 0.3, 2.5], "bonds_at_the_saddle": "Ti–O 3.66 Å, O–H 1.29 Å", "log10_prefactor": 15.4}, {"step": "Ti(CH3CH(CH3)O)4* → Ti(CH3CH(CH3)O)4(g)", "rev-vdW-DF2": [3.28, 3.28, -10.9, -5.0, -0.8], "r²SCAN+rVV10": [3.61, 3.61, -14.4, -7.8, -3.2], "optB88-vdW": [3.56, 3.56, -13.9, -7.4, -2.9], "RPBE": [0.54, 0.54, 13.0, 13.1, 13.1], "log10_prefactor": 23.9}], "Al(CH3CH(CH2)CH3)3*": [{"step": "Al(CH3CH(CH2)CH3)3* → Al(CH3CH(CH2)CH3)2* + CH3CH(CH2)CH3*", "values": "as above"}, {"step": "Al(CH3CH(CH2)CH3)3* → Al(CH3CH(CH2)CH3)3(g)", "rev-vdW-DF2": [1.12, 1.12, 8.4, 10.3, 11.6], "r²SCAN+rVV10": [1.29, 1.29, 6.6, 8.8, 10.3], "optB88-vdW": [1.18, 1.18, 7.7, 9.7, 11.1], "RPBE": [-0.53, 0.0, 13.0, 13.1, 13.1], "log10_prefactor": 20.1}], "CH3CH(CH3)O*": [{"step": "CH3CH(CH3)O* → CH3CHCH3* + O*", "values": "as above"}, {"step": "CH3CH(CH3)O* → CH3C(CH3)O* + H*", "rev-vdW-DF2": [0.1, 1.57, -2.9, -0.2, 1.6], "r²SCAN+rVV10": [0.16, 1.66, -3.9, -1.1, 0.9], "optB88-vdW": [0.09, 1.63, -3.6, -0.8, 1.1], "RPBE": [0.62, 1.98, -7.3, -3.9, -1.5], "bonds_at_the_saddle": "C–H 1.59 Å", "log10_prefactor": 13.6}], "CH3CH(CH2)CH3*": [{"step": "CH3CH(CH2)CH3* → CH3CH(CH)CH3* + H*", "rev-vdW-DF2": [-0.51, 0.76, 5.9, 7.0, 7.8], "r²SCAN+rVV10": [-0.63, 0.72, 6.4, 7.4, 8.1], "optB88-vdW": [-0.39, 0.92, 4.3, 5.6, 6.6], "RPBE": [0.08, 1.32, 0.0, 2.1, 3.6], "bonds_at_the_saddle": "C–H 1.52 Å", "log10_prefactor": 13.7}, {"step": "CH3CH(CH2)CH3* → CH3C(CH2)CH3* + H*", "values": "as above"}]}, "the_precursor_alone": {"about": "One dose and purge of the precursor on the clean face at 400 °C, in rev-vdW-DF2's simulation.", "gases_given_off_less_taken_up_per_nm2": {"H2(g)": 10, "CH3CHCH2(g)": 9.7, "Ti(CH3CH(CH3)O)4(g)": -2.9, "CH3CH2CH3(g)": 0.26}, "left_on_each_nm2": {"O*": 12, "C*": 4.6, "Ti*": 0.22}, "one_of_its_routes": "1/2 TiAl(s) + Ti(CH3CH(CH3)O)4(g) → 1/2 Ti3Al(s) + 4 CH3CHCH2(g) + 2 H2(g) + 4 O*", "steps": [{"step": "Ti(CH3CH(CH3)O)4(g) → Ti(CH3CH(CH3)O)4*", "values": "as above"}, {"step": "Ti(CH3CH(CH3)O)4* → Ti(CH3CH(CH3)O)3* + CH3CH(CH3)O*", "values": "as above"}, {"step": "Ti(CH3CH(CH3)O)3* → Ti(CH3CH(CH3)O)2* + CH3CH(CH3)O*", "values": "as above"}, {"step": "Ti(CH3CH(CH3)O)2* → Ti(CH3CH(CH3)O)* + CH3CH(CH3)O*", "values": "as above"}, {"step": "Ti(CH3CH(CH3)O)* → Ti* + CH3CH(CH3)O*", "values": "as above"}, {"step": "CH3CH(CH3)O* → CH3CHCH3* + O*", "times": "4", "values": "as above"}, {"step": "CH3CHCH3* → CH3CHCH2* + H*", "times": "4", "values": "as above"}, {"step": "CH3CHCH2* → CH3CHCH2(g)", "times": "4", "values": "as above"}, {"step": "2 H* → H2*", "times": "2", "values": "as above"}, {"step": "H2* → H2(g)", "times": "2", "values": "as above"}, {"step": "Ti* → Ti(s)", "values": "as above"}, {"step": "3/2 TiAl(s) → 1/2 Ti3Al(s) + Al*", "times": "1/3", "reaction_energy_eV": {"rev-vdW-DF2": 0.91, "r²SCAN+rVV10": 1.05, "optB88-vdW": 0.88, "RPBE": 0.95}}, {"step": "3 Ti(s) + Al* → Ti3Al(s)", "times": "1/3", "reaction_energy_eV": {"rev-vdW-DF2": -1.37, "r²SCAN+rVV10": -1.55, "optB88-vdW": -1.34, "RPBE": -1.4}}]}, "by_thermodynamics": {"about": "Each reactant's most favourable overall reaction by itself or with the film, whatever its rate, among the calculated solids and this network's gases, by rev-vdW-DF2's free energy at 300 °C.", "Ti(CH3CH(CH3)O)4": {"reaction": "58 TiAl(s) + Ti(CH3CH(CH3)O)4(g) → 29 TiAl2(s) + 14 TiH2(s) + 12 TiC(s) + 4 TiO(s)", "electronic energy, and free energy at 200, 300 and 400 °C with each gas at 1 bar, in eV": {"rev-vdW-DF2": [-39.35, -37.63, -36.77, -35.95], "r²SCAN+rVV10": [-41.89, -40.17, -39.31, -38.49], "optB88-vdW": [-39.82, -38.1, -37.23, -36.41], "RPBE": [-27.07, -25.35, -24.49, -23.67]}, "agreement": "The functionals agree on the sign at 300 °C, where they differ by up to 14.82 eV, or 43% of its mean size."}, "Al(CH3CH(CH2)CH3)3": {"reaction": "52 TiAl(s) + Al(CH3CH(CH2)CH3)3(g) → 53/2 TiAl2(s) + 27/2 TiH2(s) + 12 TiC(s)", "electronic energy, and free energy at 200, 300 and 400 °C with each gas at 1 bar, in eV": {"rev-vdW-DF2": [-31.44, -30.11, -29.37, -28.67], "r²SCAN+rVV10": [-33.45, -32.12, -31.38, -30.69], "optB88-vdW": [-31.47, -30.13, -29.4, -28.7], "RPBE": [-21.59, -20.26, -19.53, -18.83]}, "agreement": "The functionals agree on the sign at 300 °C, where they differ by up to 11.85 eV, or 43% of its mean size."}}, "decomposition_in_the_gas": {"method": "Single points in Gaussian bases in our DFT code, on PBE0-D3(BJ) structures, for the single steps that a search with the learned potential OrbMol-v2 found likeliest. Saddles have transition-state theory's rates, and bonds that break without one a ceiling, from rejoining at every collision. The rates are for 10 Pa of the vapour in 100 Pa of N2, and are forward ones alone, so less is lost where the products rejoin. Surfaces, chains and routes of several steps aren't counted, and can be far faster. Against 5 measured rates of silanes' and aluminium alkyls' eliminations at high pressure, the rates were off by a mean factor of 18.1 in ωB97M-V, 19.8 in PBE0-D3(BJ) and 86.0 in r²SCAN-D4. As free-energy barriers, in ωB97M-V, 8 differences between them of over 0.2 eV (0.68 on average) were 29% off, and 100% had the right sign. So ωB97M-V missed our pass mark (tenfold, with differences under 50% off and 85% right in sign). No transition metal's rate was checked, nor the slowing at low pressure. These rates aren't in the simulation.", "Ti(CH3CH(CH3)O)4": {"fastest_at_400_°C": "Ti(CH3CH(CH3)O)4 → TiH(CH3CH(CH3)O)3 + CH3C(CH3)O", "log10 of the calculated channels' forward rate per second at 200, 300 and 400 °C": {"ωB97M-V": [-7.2, -3.5, -0.9], "PBE0-D3(BJ)": [-8.4, -4.5, -1.8], "r²SCAN-D4": [-7.6, -3.8, -1.2], "ωB97M(2)": [-7.8, -4.0, -1.3]}}, "Al(CH3CH(CH2)CH3)3": {"fastest_at_400_°C": "Al(CH3CH(CH2)CH3)3 → AlH(CH3CH(CH2)CH3)2 + CH3C(CH2)CH3", "doubts": ["Some of these results are doubtful; see the notes after them."], "log10 of the calculated channels' forward rate per second at 200, 300 and 400 °C": {"ωB97M-V": [1.4, 3.6, 5.1], "PBE0-D3(BJ)": [2.2, 4.3, 5.7], "r²SCAN-D4": [3.6, 5.4, 6.4], "ωB97M(2)": [1.1, 3.3, 4.9], "CCSD(T)": [1.1, 3.3, 4.9]}, "notes_on_the_results": {"doubts": ["This molecule is one of the check's. At 140 °C and high pressure, ωB97M-V's rate for single molecules is 280 times too fast."]}}}}, "simulated_growth": {"about": "Simulated every 25 °C. Growth is the metal's atoms a nm² in the last cycle, and counts from 0.15. It's unlimited, as in chemical vapour deposition, if it's over 30 or if a dose of the precursor by itself still deposits over a quarter as much after 200 to 1,900 s of it, on the shared steps, which lack any traps or routes that this cycle's add. That deposit may then still be changing, by tenfold or more. What one reactant deposits otherwise is named at about that share, and etching is a net loss of the metal. Such rates assume an endless supply of gas. Self-limited growth needn't be saturated, since the cycle may clear the residues that stop a reactant by itself. A window is where growth is self-limited, the metal's share of the deposit is within 9 at.% of the film's, the precursor doesn't go on depositing with its residues, and no foreign solid is named. One is named only if it's favoured at the end of every dose (in unlimited growth, of the precursor's), among the elements and the incomplete set of compounds, nearly all binary, that were calculated. The face also has to hold over one atom a nm² of each of its foreign elements, even if only in whole ligands, so a solid may be favoured within a window too. Of several, the one that gains most for each of its atoms is named, though another may be more stable. All four functionals put every checked deposition from a halide, a carbonyl or RuO4 too far uphill, by about half of its enthalpy's mean size, so a lack of growth, or etching, may be false even where they agree.", "doubt": "The precursor's carbon has no sink in the model's main runs, so any that stays shuts the face, and limits the growth by assumption. A lack of deposition by the precursor alone, or a window's upper end, is therefore no sign that it's stable. In the other limit, if its carbon can also become graphite with no barrier, which may be too easy, the precursor alone still stops up to 650 °C in rev-vdW-DF2. Other residues, or fragments that don't reach bare C, can still shut the face, so that is no sign of stability either. Near or below the simulated amounts of C* and O*, DFT's layers rebuild the face or react, so their saturation is unsure, and a real face may go on reacting.", "rev-vdW-DF2": {"outcomes": {"50 to 400 °C": "no growth of TiAl, with solid TiC favoured", "425 °C": "no growth of TiAl, with solid C favoured", "450 to 475 °C": "no growth of TiAl, with solid C favoured; the co-reactant by itself, from the clean face, goes on depositing its own metal", "500 to 650 °C": "the cycles deposit an excess of the co-reactant's metal, with solid C favoured; the co-reactant by itself, from the clean face, goes on depositing its own metal"}, "°C": [100, 150, 200, 250, 300, 350, 400], "Ti in a cycle": [0, 0, 0, 0, 0, 0, 0], "Al in a cycle": [0, 0, 0, 0, 0, 0.037, 0], "Ti from the precursor alone, with no sink for its carbon": [0, 0.0071, 0, 0, 0, 0, 0], "Ti from the precursor alone, if its residues can form solids, and its carbon graphite, with no barrier": [0, 0.0051, 0, 0, 0, 0.0057, 0.0055], "still_changing_in_the_last_cycle": "375 to 425 and 525 °C", "C left in broken ligands by its first dose": [0.11, 0.27, 0.68, 1.5, 2.6, 3.7, 4.6], "at_400_°C_where_the_cycles_give_no_growth": {"left_on_each_nm2": {"O*": 12, "Al*": 12, "C*": 4.6, "Al(CH3CH(CH2)CH3)*": 3.3}}}, "r²SCAN+rVV10": {"outcomes": {"50 to 475 °C": "no growth of TiAl, with solid TiC favoured", "500 °C": "no growth of TiAl, with solid C favoured", "525 to 550 °C": "no growth of TiAl, with solid C favoured; the co-reactant by itself, from the clean face, goes on depositing its own metal", "575 to 650 °C": "the cycles deposit an excess of the co-reactant's metal, with solid C favoured; the co-reactant by itself, from the clean face, goes on depositing its own metal"}, "°C": [100, 150, 200, 250, 300, 350, 400], "Ti in a cycle": [0, 0, 0, 0, 0, 0, 0], "Al in a cycle": [0, 0, 0, 0, 0, 0, 0.0096], "Ti from the precursor alone, with no sink for its carbon": [0, 0, 0, 0.0078, 0, 0, 0], "Ti from the precursor alone, if its residues can form solids, and its carbon graphite, with no barrier": [0, 0, 0, 0.02, 0, 0.0071, 0.0075], "still_changing_in_the_last_cycle": "450 to 500 and 575 to 600 °C", "C left in broken ligands by its first dose": [0, 0.14, 0.34, 0.47, 1.2, 2.2, 3.1], "at_400_°C_where_the_cycles_give_no_growth": {"left_on_each_nm2": {"O*": 14, "Al(CH3CH(CH2)CH3)*": 3.3, "C*": 3.2, "Ti*": 0.17}, "most_limiting_step": "None was confirmed. Making Al(CH3CH(CH2)CH3)* → Al* + CH3CH(CH2)CH3* ten times faster both ways raises the growth a few cycles later from 9.6e-05 to 0.00076, the most of 16 tried that pile up no residue, but that gain fades. Over the last 20 of 200 more cycles the mean growth is 2.6e-06 with that haste, and 0.001 without. No other step was followed so long."}}, "optB88-vdW": {"outcomes": {"50 to 400 °C": "no growth of TiAl, with solid TiC favoured", "425 to 450 °C": "no growth of TiAl, with solid C favoured", "475 to 500 °C": "no growth of TiAl, with solid C favoured; the co-reactant by itself, from the clean face, goes on depositing its own metal", "525 to 650 °C": "the cycles deposit an excess of the co-reactant's metal, with solid C favoured; the co-reactant by itself, from the clean face, goes on depositing its own metal"}, "°C": [100, 150, 200, 250, 300, 350, 400], "Ti in a cycle": [0, 0, 0, 0, 0, 0, 0], "Al in a cycle": [0, 0, 0, 0, 0, 0.045, 0.012], "Ti from the precursor alone, with no sink for its carbon": [0, 0.026, 0, 0, 0, 0, 0], "Ti from the precursor alone, if its residues can form solids, and its carbon graphite, with no barrier": [0, 0.014, 0.012, 0, 0.0052, 0.0088, 0.0093], "still_changing_in_the_last_cycle": "50, 400, 450 and 550 °C", "C left in broken ligands by its first dose": [0.16, 0.27, 0.62, 1.1, 2.0, 2.9, 3.7], "at_400_°C_where_the_cycles_give_no_growth": {"left_on_each_nm2": {"O*": 13, "Al*": 7.8, "C*": 3.7, "Al(CH3CH(CH2)CH3)*": 3.3}, "most_limiting_step": "The face is still slowly filling with C, of which the doses remove less than they bring."}}, "RPBE": {"outcomes": {"50 to 650 °C": "no growth of TiAl"}, "°C": [100, 150, 200, 250, 300, 350, 400], "Ti in a cycle": [0, 0, 0, 0, 0, 0, 0], "Al in a cycle": [0, 0, 0, 0, 0, 0, 0], "Ti from the precursor alone, with no sink for its carbon": [0, 0, 0, 0, 0, 0, 0], "Ti from the precursor alone, if its residues can form solids, and its carbon graphite, with no barrier": [0, 0, 0, 0, 0, 0, 0], "C left in broken ligands by its first dose": [0, 0, 0, 0, 0, 0, 0], "at_400_°C_where_the_cycles_give_no_growth": {"left_on_each_nm2": {"Ti*": 0.12}, "most_limiting_step": "Al(CH3CH(CH2)CH3)3* → Al(CH3CH(CH2)CH3)2* + CH3CH(CH2)CH3*, in the dose and purge of Al(CH3CH(CH2)CH3)3. Its barrier on the bare face is 0.07 eV. Made ten times faster both ways, it raises the growth a few cycles later from 1.2e-05 to 3.8e-05, the most of 24 tried that pile up no residue. Over the last 20 of 200 more cycles the mean growth is 3.7e-05 with that haste, and 1.2e-05 without."}}, "rev-vdW-DF2, if every adsorbate crowds every other": {"50 to 650 °C": "no growth of TiAl, with solid TiC favoured"}}, "one_simulated_cycle": {"about": "Cycle 100 of rev-vdW-DF2's simulation at 400 °C, on each nm². Only the largest amounts are given.", "doses": [{"dose": "Ti(CH3CH(CH3)O)4", "gases_given_off_less_taken_up": {"CH3C(CH2)CH3(g)": 0.014, "H2(g)": 0.0091}, "left_after_its_purge": {"O*": 12, "Al*": 12, "C*": 4.6, "Al(CH3CH(CH2)CH3)*": 3.3}, "change_in_solids": {}}, {"dose": "Al(CH3CH(CH2)CH3)3", "gases_given_off_less_taken_up": {"CH3C(CH2)CH3(g)": 0.11, "H2(g)": 0.056, "Al(CH3CH(CH2)CH3)3(g)": -0.042}, "left_after_its_purge": {"O*": 12, "Al*": 12, "C*": 4.6, "Al(CH3CH(CH2)CH3)*": 3.3}, "change_in_solids": {}}], "atoms_still_piling_up_in_each_cycle": {"Al": 0.042}}, "simulated_window_up_to_400_°C": {"rev-vdW-DF2": "none", "r²SCAN+rVV10": "none", "optB88-vdW": "none", "RPBE": "none", "agreement": "No functional has one.", "rev-vdW-DF2, if every adsorbate crowds every other": "none"}}